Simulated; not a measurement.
{"formula": "HfMo2O8", "space_group": "P-31c", "property": "vacancy", "of": {"defect": "O vacancy", "site": ["O", "12i", 0.0514, 0.3643, 0.8001], "charge": 0}, "method": {"name": "r²SCAN+rVV10 supercell, relaxed in a fixed cell", "program": "dft", "known_error": "In 25 pure metals the vacancy's energy was 0.3 eV from the measured one on average and up to 1.1 eV off, and O's in twelve oxides 0.8 eV and up to 1.9; no alloy or metallic compound was checked, and of magnetic compounds only two oxides, whose O vacancies were 0.3 and 0.9 eV too high."}, "notes": ["It is in a supercell of 66 atoms that repeats every 10.1 Å.", "In the compound the chemical potential of O is at most its element's, and wherever it is lower, the vacancy costs less by as much.", "Only the neutral defect was calculated, though in a crystal with a gap a charged one may cost less.", "An element's sites are numbered in the order in which the structure lists them.", "The values leave out spin–orbit coupling.", "The remaining notes are on the crystal's structure and ground state.", "A real form can lie above another if it is made at high pressure or temperature. DFT can also misrank two forms, as r²SCAN puts rutile above anatase, and hcp Co above bcc.", "In a wide-gap oxide of Ti, V, Nb, Ta, Mo or W, the gap in r²SCAN+rVV10 is typically 0 to 15% below the measured edge of absorption, by our tests."], "structure": {"cell": {"a": 10.069, "c": 11.401}, "sites": [["Hf", "2b", 0, 0, 0], ["Hf", "4f", "1/3", "2/3", 0.0296], ["Mo", "12i", 0.0166, 0.3429, 0.6529], ["O", "12i", 0.0052, 0.1693, 0.1047], ["O", "12i", 0.0514, 0.3643, 0.8001], ["O", "12i", 0.1634, 0.4966, 0.1307], ["O", "12i", 0.1618, 0.5008, 0.5721]], "relaxed_in": "r²SCAN+rVV10", "starting_structure": "a calculated one from the Materials Project"}, "values": {"formation_energy_with_its_atom_put_in_its_element_eV": 4.57, "the_same_with_no_atom_moved_eV": 5.08, "element_as": "O₂ molecules", "change_of_net_moment_muB": 0.0}, "ground_state": {"method": "r²SCAN+rVV10", "program": "dft", "energy_above_hull_meV_per_atom": 22, "magnetic_order": "none"}, "notes_on_the_results": {"notes": ["Of the sites that DFT relaxed, the cheapest is O2.", "Relaxing moves the nearest atom, Mo, by 0.16 Å outwards. The distances that shorten by 0.4 Å or more, to under 3.6 Å, are 1 Mo–O from 2.93 to 1.90 Å, 3 O–O from 3.44 to 2.97 Å, 4 O–O from 3.71 to 3.25 Å, 2 O–O from 3.91 to 3.37 Å and 1 O–O from 4.71 to 3.46 Å. One further O atom moves by 1.3 Å.", "Some of its spins oppose each other, with up to 0.3 μB on one atom. The crystal's gap in r²SCAN+rVV10 is 3.64 eV, and the vacancy leaves 2.0 electrons in it, about 2.8 eV above the valence band.", "A learned potential (PET-OMat) gave DFT its first guesses, and found no other low minimum by pushing the atoms around this vacancy. From the undistorted crystal, DFT reached the same energy. Also relaxed: O3 from its first guess, 0.64 eV higher (its largest move is O's 0.93 Å, its shortest new contact is Mo–O at 1.83 Å and its highest filled level lies about 3.4 eV above the valence band); O3 from the undistorted crystal, 0.95 eV higher (its largest move is O's 0.73 Å, its shortest new contact is O–O at 2.97 Å and its highest filled level lies about 2.4 eV above the valence band); O4, 0.95 eV higher (its largest move is O's 0.51 Å, its shortest new contact is O–O at 2.93 Å and its highest filled level lies about 2.5 eV above the valence band); O1, 0.95 eV higher.", "The remaining notes are on the crystal's structure and ground state.", "The crystal lies 22 meV per atom above another structure of this formula, one from the Materials Project in space group C2/c."]}, "run_times": {"this_property": ["The learned potential PET-OMat, relaxations of a supercell with a vacancy (65 atoms, 4 defect positions): 2.1 min on 16 vCPUs (Intel Xeon).", "r²SCAN+rVV10 relaxation in a fixed cell, 14 runs (2×2×2 k-mesh): from 35 s (65 atoms, 8 steps) to 3.6 min (65 atoms, spin-polarised, 12 steps) on 16 vCPUs, summing to 23 min.", "r²SCAN+rVV10 single point, 25 runs: from 10 s (65 atoms, 2×2×2 k-mesh) to 4.2 min (65 atoms, 3×3×3 k-mesh, spin-polarised) on 16 vCPUs, summing to 23 min.", "Together these used 13 vCPU-hours.", "Its runs, timed or not, include those on the perfect crystal, but not any shared ones behind its element's energy."]}}